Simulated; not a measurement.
{"material": "amorphous SiO₂/largely crystalline HfO₂ with an oxide layer of 50% Pr and 50% Zr", "family": "dipole layers between amorphous silica and largely crystalline hafnia", "design": {"dopant": "Zr", "codopant": "Pr", "share": 50}, "added_cations_1e14_per_cm2": {"Pr": 3.63, "Zr": 3.63}, "method": "Learned potentials made this structure. NEP89 quenched the two films, and PET-MAD relaxed them, and then, with every mass set to 25 u, melted the middle of the stack at 5000 K, held it at 3200 K for 4.5 ps, cooled it to 1400 K in 9 ps and then to 100 K, and relaxed it. r²SCAN in our DFT code at 500 eV (PAW, Γ point, dipole correction) then relaxed it for up to 12 steps, towards 0.12 eV/Å. Atoms tagged 0 stayed where the potentials put them, and those tagged 2 moved as one body. The undoped stacks' and crystalline oxides' values were calculated beforehand in our DFT code, with the same PAW files. A threshold shift is the vacuum step of a blank, which is the same stack with a layer of HfO₂, less this stack's. The learned potential is poor for open 4f shells, so it melted La in place of Pr, and only the DFT relaxation tells the two apart. There Pr is trivalent, with its 4f electrons held in the core, so their levels are left out of the gap.", "check_against_measurements": "This method missed its check: for six elements, differences between mean shifts were 0.32 V off, where 0.25 was allowed and predicting no change gives 0.44. That supports a large change's direction, and not its size. The other quantities are unchecked. No measured shift was compared for Pr. No measured shift was compared for Zr.", "limits": "There is no silicon channel, gate metal or fixed charge, and the layer was put at the interface by hand. The potentials have no explicit long-range electrostatics. PET-MAD's energies favour large dipoles more than r²SCAN's do, so it probably exaggerates differences between layers. The slab's free faces can set its gap. The melt's height is fixed by an assumed volume for each oxide, which the added thickness mostly repeats.", "note": "This is one small glass. Its step scatters from glass to glass by 0.6 to 1.2 V, depending on the layer, so only the mean of many is a prediction. A state's shares are as our DFT code divides it among the atoms, and another division would give other shares.", "caution": "Some of these results are doubtful; see the notes after them.", "zero_of_the_shifts": "The blank only adds HfO₂ to HfO₂, which should shift nothing, yet its vacuum step lies 0.26 ± 0.05 V from that of the stack with no layer, for an unknown cause. So the zero of these shifts is unsure by about that much, and those from the blank were mostly more negative than the measured ones.", "threshold_shift_of_all_cells_V": {"mean": -0.477, "standard_error": 0.066, "cells": 127, "mean_from_the_stack_with_no_layer": -0.214}, "r2SCAN": {"vacuum_step_hafnia_less_silica_eV": -0.899, "slab_gap_eV": 4.318, "highest_filled_state_shares": {"Si": 0.01, "O": 0.94, "Hf": 0.01, "Zr": 0.02, "Pr": 0.01}, "lowest_empty_state_shares": {"Si": 0.0, "O": 0.4, "Hf": 0.59, "Zr": 0.01, "Pr": 0.0}, "threshold_shift_V": -0.706, "largest_force_left_eV_per_angstrom": 0.09, "dopants": {"Pr": {"effective_coordination_number": 5.86, "oxygen_bond_angstrom": 2.45, "share_of_its_oxygens_on_Si": 0.48, "share_of_its_oxygens_on_Hf": 0.48}, "Zr": {"effective_coordination_number": 4.97, "oxygen_bond_angstrom": 2.061, "share_of_its_oxygens_on_Si": 0.37, "share_of_its_oxygens_on_Hf": 0.53}}, "Si_O_Si_bridges": 41, "oxygens_on_one_Si": 14, "O_O_bonds": 0}, "structure_from_the_learned_potentials": {"cell_angstrom": [10.5, 10.5, 30.0], "elements": "Si Si O O Si O O Si O Si Si Si O O O O Si Si O O O O Si O O O O O Si O Si O O O O O Si O Si O Si O O O O O O O O O Si O Si Si Si Si O Si O O O O O Si Si O O O O O O Si O Hf O Hf O O O O O O O O O Hf O Hf Hf O O O O O O Hf Hf O Hf Hf O O O O O O Hf Hf O Hf Hf Hf O O Hf O Hf O O Hf O Hf O O Hf Hf O Hf O O O O O O Hf O O O O Hf O Hf O O O O Zr Pr O O O O O Zr Pr O O Zr Pr O Zr O O Pr O O", "tags": "0110000100011010001011010101101001010110101110000001011100011110110101012221211111212112122112121111211222211121222122222222121122211122112211111111111111111111111111", "positions_angstrom": [[4.136, 7.156, 6.626], [8.123, 10.422, 12.415], [7.454, 3.194, 11.477], [8.192, 3.64, 8.944], [0.783, 10.255, 6.278], [3.46, 0.611, 9.31], [5.888, 6.121, 8.844], [4.458, 7.311, 12.447], [10.328, 5.417, 8.223], [1.398, 2.364, 6.771], [1.23, 7.497, 6.197], [9.55, 5.38, 15.467], [8.6, 9.039, 11.681], [1.045, 3.868, 6.347], [2.534, 2.746, 10.226], [9.166, 0.664, 9.143], [3.33, 0.616, 7.702], [4.938, 7.411, 9.241], [5.525, 6.283, 13.119], [4.761, 0.127, 7.163], [5.505, 2.019, 13.092], [9.671, 4.808, 13.9], [5.347, 4.935, 7.822], [1.783, 1.927, 14.334], [4.253, 4.158, 8.732], [7.006, 0.652, 11.415], [7.31, 9.97, 7.379], [1.491, 6.269, 10.042], [9.998, 8.277, 11.49], [4.71, 5.647, 6.507], [8.649, 3.646, 10.504], [0.608, 2.029, 8.152], [0.932, 1.259, 5.642], [0.998, 0.665, 10.34], [3.703, 7.352, 8.185], [3.565, 4.767, 11.182], [5.804, 9.42, 7.447], [5.118, 2.602, 10.645], [10.091, 5.352, 12.471], [8.168, 1.87, 6.997], [10.43, 1.555, 9.535], [9.794, 10.191, 6.874], [0.789, 9.109, 11.963], [9.441, 0.869, 12.579], [2.839, 6.755, 12.446], [0.265, 6.257, 5.754], [1.03, 7.616, 7.826], [5.348, 8.243, 6.379], [2.071, 10.156, 7.296], [5.714, 8.797, 8.951], [7.937, 3.423, 7.371], [9.992, 2.744, 10.513], [8.584, 0.428, 7.621], [2.545, 1.135, 10.537], [3.925, 3.55, 10.145], [2.217, 5.707, 11.356], [6.418, 3.913, 7.194], [10.377, 4.962, 6.66], [2.784, 7.264, 5.769], [4.636, 7.422, 10.818], [10.163, 6.978, 12.517], [9.171, 5.03, 11.176], [3.657, 0.707, 17.944], [0.256, 6.779, 8.991], [6.286, 2.078, 11.696], [6.45, 3.63, 15.232], [2.973, 2.084, 7.073], [9.855, 7.696, 9.937], [0.846, 8.879, 5.427], [1.148, 4.825, 12.226], [8.918, 4.305, 6.416], [5.661, 2.737, 16.322], [3.337, 0.358, 24.509], [9.956, 7.356, 23.046], [5.823, 2.106, 22.746], [8.632, 5.466, 20.358], [5.82, 5.605, 22.753], [9.835, 5.314, 18.817], [1.878, 9.313, 18.599], [4.163, 3.994, 20.819], [6.375, 1.494, 17.07], [1.795, 2.55, 19.414], [0.571, 9.104, 22.753], [4.379, 5.858, 18.854], [0.569, 5.607, 22.759], [3.389, 9.219, 17.21], [4.376, 2.104, 15.512], [2.044, 2.107, 24.138], [8.518, 9.322, 20.304], [8.585, 3.855, 24.514], [8.546, 2.111, 22.55], [0.85, 1.187, 17.256], [2.004, 0.32, 20.649], [3.299, 2.113, 22.554], [4.358, 7.31, 20.993], [9.956, 3.856, 23.043], [5.614, 4.161, 19.359], [5.166, 2.192, 19.388], [3.384, 1.896, 20.39], [8.565, 2.168, 20.455], [5.821, 9.105, 22.75], [7.419, 10.087, 13.802], [9.823, 9.449, 18.841], [3.297, 9.104, 22.557], [3.334, 3.855, 24.512], [8.543, 5.605, 22.557], [2.042, 5.605, 24.142], [5.707, 0.288, 18.629], [6.938, 5.944, 19.227], [3.061, 9.074, 20.475], [2.042, 9.104, 24.141], [0.625, 0.554, 19.134], [8.585, 0.358, 24.504], [8.584, 7.356, 24.516], [7.292, 9.104, 24.138], [1.798, 7.415, 20.433], [9.96, 0.356, 23.037], [6.144, 3.854, 24.563], [3.294, 5.605, 22.556], [7.293, 2.107, 24.134], [3.334, 7.355, 24.511], [4.709, 0.356, 23.039], [6.146, 0.358, 24.564], [0.894, 3.854, 24.57], [3.036, 5.874, 20.443], [7.291, 5.604, 24.141], [9.76, 3.869, 21.014], [2.444, 1.561, 16.245], [0.896, 0.357, 24.564], [0.894, 7.358, 24.573], [6.143, 7.356, 24.566], [5.445, 9.361, 16.89], [7.332, 0.633, 19.946], [1.928, 5.3, 18.665], [4.706, 3.855, 23.038], [8.546, 9.102, 22.555], [7.283, 3.742, 20.359], [7.051, 8.845, 19.028], [0.572, 2.108, 22.75], [4.706, 7.354, 23.04], [4.536, 0.177, 20.832], [0.54, 3.703, 18.095], [5.398, 6.581, 16.554], [9.277, 7.392, 20.73], [3.927, 5.009, 15.017], [2.812, 0.891, 12.088], [5.84, 7.429, 18.337], [0.464, 7.349, 18.284], [2.253, 3.588, 16.777], [2.654, 7.32, 16.728], [5.116, 3.892, 17.386], [9.738, 2.226, 18.885], [9.974, 4.164, 16.44], [0.82, 0.472, 13.068], [3.51, 3.216, 13.517], [9.763, 0.442, 20.923], [3.012, 10.125, 15.511], [3.408, 5.329, 16.956], [1.605, 7.909, 14.372], [8.011, 5.93, 15.505], [6.105, 5.589, 14.963], [4.295, 8.618, 13.349], [0.09, 6.628, 15.746], [5.388, 10.35, 14.555], [0.568, 9.786, 14.53], [4.423, 8.803, 18.993]]}, "structure_after_r2SCAN": {"cell_angstrom": [10.5, 10.5, 30.0], "elements": "Si Si O O Si O O Si O Si Si Si O O O O Si Si O O O O Si O O O O O Si O Si O O O O O Si O Si O Si O O O O O O O O O Si O Si Si Si Si O Si O O O O O Si Si O O O O O O Si O Hf O Hf O O O O O O O O O Hf O Hf Hf O O O O O O Hf Hf O Hf Hf O O O O O O Hf Hf O Hf Hf Hf O O Hf O Hf O O Hf O Hf O O Hf Hf O Hf O O O O O O Hf O O O O Hf O Hf O O O O Zr Pr O O O O O Zr Pr O O Zr Pr O Zr O O Pr O O", "tags": "0110000100011010001011010101101001010110101110000001011100011110110101012221211111212112122112121111211222211121222122222222121122211122112211111111111111111111111111", "positions_angstrom": [[4.136, 7.156, 6.626], [7.896, 10.336, 12.356], [7.415, 3.115, 11.474], [8.192, 3.64, 8.944], [0.783, 10.255, 6.278], [3.46, 0.611, 9.31], [5.888, 6.121, 8.844], [4.3, 7.34, 12.41], [10.328, 5.417, 8.223], [1.398, 2.364, 6.771], [1.23, 7.497, 6.197], [9.192, 5.356, 15.288], [8.434, 8.971, 11.612], [1.045, 3.868, 6.347], [2.501, 2.724, 10.249], [9.166, 0.664, 9.143], [3.33, 0.616, 7.702], [4.938, 7.411, 9.241], [5.308, 6.244, 13.042], [4.761, 0.127, 7.163], [5.378, 1.988, 13.063], [9.429, 4.768, 13.752], [5.347, 4.935, 7.822], [1.414, 2.004, 14.149], [4.253, 4.158, 8.732], [6.82, 0.594, 11.33], [7.31, 9.97, 7.379], [1.463, 6.266, 10.022], [9.859, 8.268, 11.43], [4.71, 5.647, 6.507], [8.599, 3.593, 10.503], [0.608, 2.029, 8.152], [0.932, 1.259, 5.642], [0.981, 0.642, 10.318], [3.703, 7.352, 8.185], [3.471, 4.765, 11.18], [5.804, 9.42, 7.447], [5.067, 2.629, 10.636], [9.963, 5.342, 12.387], [8.168, 1.87, 6.997], [10.425, 1.556, 9.532], [9.794, 10.191, 6.874], [0.651, 9.095, 11.9], [9.198, 0.812, 12.474], [2.684, 6.802, 12.412], [0.265, 6.257, 5.754], [1.03, 7.616, 7.826], [5.348, 8.243, 6.379], [2.071, 10.156, 7.296], [5.714, 8.797, 8.951], [7.937, 3.423, 7.371], [9.974, 2.728, 10.529], [8.584, 0.428, 7.621], [2.527, 1.099, 10.544], [3.876, 3.561, 10.136], [2.129, 5.704, 11.353], [6.418, 3.913, 7.194], [10.377, 4.962, 6.66], [2.784, 7.264, 5.769], [4.537, 7.44, 10.791], [10.043, 6.966, 12.462], [9.08, 5.028, 11.079], [3.108, 0.731, 17.751], [0.256, 6.779, 8.991], [6.194, 2.042, 11.689], [6.078, 3.609, 15.19], [2.973, 2.084, 7.073], [9.796, 7.683, 9.886], [0.846, 8.879, 5.427], [1.034, 4.827, 12.194], [8.918, 4.305, 6.416], [5.212, 2.728, 16.221], [2.629, 0.362, 24.317], [9.249, 7.36, 22.854], [5.115, 2.11, 22.553], [8.035, 5.473, 20.149], [5.113, 5.61, 22.561], [9.24, 5.335, 18.609], [1.296, 9.328, 18.328], [3.514, 4.003, 20.646], [5.872, 1.466, 16.979], [1.206, 2.591, 19.241], [-0.136, 9.108, 22.561], [3.775, 5.846, 18.677], [-0.138, 5.611, 22.567], [2.866, 9.258, 16.994], [3.959, 2.083, 15.365], [1.336, 2.111, 23.945], [7.936, 9.307, 20.127], [7.878, 3.859, 24.322], [7.838, 2.116, 22.358], [0.34, 1.259, 17.05], [1.362, 0.325, 20.404], [2.591, 2.117, 22.361], [3.696, 7.312, 20.79], [9.249, 3.86, 22.85], [5.003, 4.156, 19.222], [4.561, 2.192, 19.257], [2.758, 1.907, 20.207], [7.976, 2.164, 20.252], [5.114, 9.109, 22.558], [7.145, 9.978, 13.705], [9.226, 9.414, 18.643], [2.59, 9.108, 22.365], [2.627, 3.86, 24.32], [7.836, 5.609, 22.365], [1.335, 5.609, 23.95], [5.124, 0.276, 18.534], [6.314, 5.953, 19.112], [2.406, 9.076, 20.262], [1.335, 9.108, 23.949], [0.002, 0.533, 18.883], [7.878, 0.363, 24.312], [7.876, 7.36, 24.324], [6.584, 9.108, 23.946], [1.161, 7.423, 20.183], [9.252, 0.36, 22.845], [5.436, 3.859, 24.371], [2.586, 5.609, 22.364], [6.586, 2.111, 23.942], [2.626, 7.359, 24.318], [4.002, 0.361, 22.847], [5.439, 0.362, 24.371], [0.186, 3.858, 24.377], [2.393, 5.872, 20.238], [6.584, 5.609, 23.948], [9.142, 3.868, 20.816], [1.968, 1.608, 16.079], [0.189, 0.361, 24.372], [0.186, 7.362, 24.381], [5.436, 7.36, 24.374], [4.921, 9.348, 16.75], [6.739, 0.628, 19.794], [1.338, 5.336, 18.434], [3.998, 3.86, 22.846], [7.838, 9.106, 22.363], [6.701, 3.725, 20.124], [6.425, 8.838, 18.936], [-0.136, 2.112, 22.558], [3.999, 7.358, 22.848], [3.884, 0.17, 20.646], [-0.01, 3.706, 17.93], [4.966, 6.541, 16.437], [8.662, 7.388, 20.578], [3.532, 4.957, 14.854], [2.748, 0.854, 12.098], [5.231, 7.429, 18.222], [-0.063, 7.341, 18.035], [1.779, 3.593, 16.632], [2.211, 7.337, 16.493], [4.599, 3.876, 17.244], [9.155, 2.216, 18.678], [9.514, 4.111, 16.244], [0.563, 0.463, 13.003], [3.276, 3.13, 13.35], [9.151, 0.439, 20.725], [2.569, 10.146, 15.278], [2.908, 5.316, 16.747], [1.266, 7.9, 14.236], [7.67, 5.926, 15.306], [5.753, 5.566, 14.896], [4.164, 8.644, 13.301], [-0.261, 6.586, 15.596], [5.108, 10.386, 14.514], [0.136, 9.782, 14.409], [3.811, 8.826, 18.82]]}, "notes_on_the_results": {"known_limit": "Where our DFT code holds a lanthanide's 4f shell in the core, it uses pslibrary's PAW files with an added f projector. That projector was set by agreement with VASP, so a repeat in VASP isn't wholly independent. "}, "run_times": ["melt and quench of 2 cells with the learned potential PET-MAD, 64 runs (166 atoms): 2,256 to 5,454 s each on 4 vCPUs (AMD EPYC, Intel Xeon).", "r²SCAN relaxation in our DFT code, 128 runs (166 atoms): 138 to 1,035 s each on 16 vCPUs (AMD EPYC, Intel Xeon).", "HSE06 single point in our DFT code, 4 runs (166 atoms): 427 to 1,024 s each on 16 vCPUs (AMD EPYC, Intel Xeon)."]}